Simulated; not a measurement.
{"formula": "YRhPtZn", "space_group": "F-43m", "property": "Bader charges", "method": {"name": "r²SCAN, with Bader's analysis of the density", "program": "our DFT code", "known_error": "In our tests on over 100 crystals, our DFT code's and VASP's mean charges of an element differed by 0.01 e in the median, and by about 0.3 e at most, in perchlorates, where our DFT code's match a calculation with all the electrons."}, "notes": ["A Bader charge is not an oxidation state: in a salt it's usually smaller, and in an alloy it also counts how the atoms share the space.", "Our own script averages the atoms' charges, and gives any maximum of the density on a bond between two like atoms of a non-metal or metalloid to those atoms.", "Electrons between the atoms, as in an electride, count as an atom's unless the density has a maximum there.", "The values leave out spin–orbit coupling."], "structure": {"cell": {"a": 6.483}, "sites": [["Y", "4a", 0, 0, 0], ["Rh", "4c", 0.25, 0.25, 0.25], ["Pt", "4d", 0.75, 0.75, 0.75], ["Zn", "4b", 0.5, 0.5, 0.5]], "relaxed_in": "r²SCAN", "starting_structure": "a calculated one from the Alexandria database"}, "values": {"mean_charges_e": {"Y": 1.7, "Rh": -0.76, "Pt": -1.27, "Zn": 0.33}, "mean_basin_volumes_Å3": {"Y": 12.8, "Rh": 19.6, "Pt": 22.7, "Zn": 13.0}}, "ground_state": {"method": "r²SCAN", "program": "our DFT code", "energy_above_hull_meV_per_atom": 119, "magnetic_order": "none"}, "run_times": {"this_property": ["Our DFT code, r²SCAN single point with Bader charges (4 atoms, 15×15×15 k-mesh): 13 s on 4 vCPUs (AMD EPYC)."]}}